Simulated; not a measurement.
{"formula": "YbBiGeO5", "space_group": "Pbca", "property": "orbital make-up of the electronic states", "method": {"name": "r²SCAN, with Löwdin's projections of the states", "program": "our DFT code", "known_error": "In our tests on 61 crystals, our DFT code and VASP agreed within 0.05 eV on a centre and 1 point on a share nine times in ten, but another choice of orbitals often changes a share by 10 to 60% of itself, and typically moves a centre by 0.1 eV, or by 0.3 for an early metal's d and 0.7 for a metal's p."}, "notes": ["Our DFT code projects the states on free atoms' orbitals, made orthogonal by Löwdin's method, and our own script averages over energy, so counts and shares are approximate.", "A shell's centre is the mean energy of the middle 80% of its filled states, over all its element's atoms, and its marks are the means around their 10% and 90% points. Its count includes its share of the bonds, so a formally empty shell has one too.", "What a shell has below the lowest energy that is counted, as in the 2s bands of N, O and F, is left out, so its count can be short.", "Energies are from the valence-band top, and states are counted down to −12 eV, or −17 for Bi 6s and Ge 4s. A shell may have gaps between its marks, so its centre is a mean and needn't be a level. Weight in a distant band can pull a mark far out, and the centre too.", "The shares of the highest filled and the lowest empty state are means over any states that are degenerate with them. Those within 0.3 eV can differ, since a flatter band nearby can outweigh that state.", "The rest of the states lies in shells that aren't named, such as most elements' outer s, or in no orbital, as between the atoms. Most metals' empty p shells aren't projected on, so their neighbours' counts and shares take in part of that weight.", "The d shell of Yb is wide enough to take in part of the neighbours' states, so its weight in the filled states can be too high.", "These states are calculated without spin–orbit coupling, which would split Bi 6p and Yb 4f.", "The remaining notes are on the crystal's structure and ground state.", "r²SCAN binds trivalent Yb too weakly, by about 0.6 eV for each Yb atom beyond its usual error, and divalent YbCl₂ by 0.4, in our tests against measurement. It also puts Yb's filled 4f levels too high, which narrows the gap of a compound of divalent Yb or closes it.", "Beside the open 4f shell of trivalent Ce, Eu or Yb, the gap in r²SCAN usually opens at the 4f levels, and was 4 to 8 times too narrow in our tests on five oxides.", "With spin–orbit coupling a gap in r²SCAN is usually too narrow, so it needn't be nearer the real one than the gap without.", "r²SCAN can choose the wrong magnetic order, or give one to a crystal that really has none."], "caution": "The crystal's structure or ground state is in some doubt; see the notes after the results.", "structure": {"cell": {"a": 5.304, "b": 15.237, "c": 10.925}, "sites": [["Yb", "8c", 0.0101, 0.0529, 0.1409], ["Bi", "8c", 0.0418, 0.7368, 0.1456], ["Ge", "8c", 0.0049, 0.0956, 0.5978], ["O", "8c", 0.0621, 0.1984, 0.669], ["O", "8c", 0.15, 0.5219, 0.8065], ["O", "8c", 0.1922, 0.6245, 0.0264], ["O", "8c", 0.2008, 0.5605, 0.5415], ["O", "8c", 0.2478, 0.6507, 0.2658]], "relaxed_in": "r²SCAN", "starting_structure": "a measured one from the Crystallography Open Database"}, "values": {"filled_shells": {"Yb 5d": {"electrons_per_atom": 1.1, "centre_eV": -3.05, "lower_mark_eV": -5.8, "upper_mark_eV": -1.3}, "Yb 4f": {"electrons_per_atom": 13.0, "centre_eV": -1.23, "lower_mark_eV": -2.3, "upper_mark_eV": -0.2}, "Bi 6s": {"electrons_per_atom": 1.7, "centre_eV": -7.9, "lower_mark_eV": -9.7, "upper_mark_eV": -0.7}, "Bi 6p": {"electrons_per_atom": 1.4, "centre_eV": -3.35, "lower_mark_eV": -5.2, "upper_mark_eV": -0.9}, "Ge 4s": {"electrons_per_atom": 0.5, "centre_eV": -6.9, "lower_mark_eV": -7.9, "upper_mark_eV": -5.6}, "Ge 4p": {"electrons_per_atom": 1.0, "centre_eV": -4.09, "lower_mark_eV": -4.9, "upper_mark_eV": -2.3}, "O 2p": {"electrons_per_atom": 5.0, "centre_eV": -2.4, "lower_mark_eV": -5.2, "upper_mark_eV": -0.7}}, "shares_within_0.3_eV_of_the_valence_band_top_percent": {"Yb 4f": 69, "O 2p": 26, "Bi 6s": 2, "Bi 6p": 1, "the rest": 1}, "shares_within_0.3_eV_of_the_conduction_band_bottom_percent": {"Yb 4f": 91, "O 2p": 7, "the rest": 1}, "shares_of_the_highest_filled_state_percent": {"Yb 4f": 70, "O 2p": 27, "Bi 6s": 1, "Bi 6p": 1, "the rest": 1}, "shares_of_the_lowest_empty_state_percent": {"Yb 4f": 92, "O 2p": 6, "the rest": 1}}, "ground_state": {"method": "r²SCAN", "program": "our DFT code", "energy_above_hull_meV_per_atom": 0, "magnetic_order": "antiferromagnetic"}, "notes_on_the_results": {"notes": ["The remaining notes are on the crystal's structure and ground state.", "The ground state's band edges weren't searched for again with spin–orbit coupling, so its gap with that may be too wide."]}, "run_times": {"this_property": ["Our DFT code, r²SCAN single point with density of states (64 atoms, 45 k-points, 220-point k-mesh for the density of states, spin-polarised): 52 min on 16 vCPUs (Intel Xeon)."]}}